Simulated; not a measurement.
{"formula": "C2H8NO3P", "space_group": "P2_12_12_1", "property": "Bader charges", "method": {"name": "r²SCAN+rVV10, with Bader's analysis of the density", "program": "our DFT code", "known_error": "In our tests on over 100 crystals, our DFT code's and VASP's mean charges of an element differed by 0.01 e in the median, and by about 0.3 e at most, in perchlorates, where our DFT code's match a calculation with all the electrons."}, "notes": ["Sites are numbered by element in the order of the structure's list, and are given only where an element's atoms differ by 0.05 e or more.", "A Bader charge is not an oxidation state: in a salt it's usually smaller, and in an alloy it also counts how the atoms share the space.", "Our own script averages the atoms' charges, and gives any maximum of the density on a bond between two like atoms of a non-metal or metalloid to those atoms.", "The remaining notes are on the crystal's structure and ground state.", "In a crystal of molecules, the gap in r²SCAN+rVV10 was typically 35 to 45% narrower than by G₀W₀ in our tests."], "structure": {"cell": {"a": 4.787, "b": 10.084, "c": 10.487}, "sites": [["C", "4a", 0.1228, 0.1979, 0.3503], ["C", "4a", 0.2382, 0.2147, 0.2164], ["H", "4a", 0.0314, 0.5106, 0.8664], ["H", "4a", 0.0265, 0.8477, 0.3875], ["H", "4a", 0.0334, 0.7883, 0.7184], ["H", "4a", 0.1047, 0.705, 0.1491], ["H", "4a", 0.1578, 0.4188, 0.2312], ["H", "4a", 0.1836, 0.1012, 0.3877], ["H", "4a", 0.206, 0.2737, 0.4142], ["H", "4a", 0.177, 0.6292, 0.5969], ["P", "4a", 0.1273, 0.0814, 0.1086], ["O", "4a", 0.1617, 0.1287, 0.9732], ["O", "4a", 0.1624, 0.5371, 0.3545], ["O", "4a", 0.1696, 0.0368, 0.6434], ["N", "4a", 0.1642, 0.3466, 0.1603]], "relaxed_in": "r²SCAN+rVV10", "starting_structure": "a measured one from the Crystallography Open Database"}, "values": {"mean_charges_e": {"C": -0.16, "H": 0.3, "P": 3.66, "O": -1.52, "N": -1.17}, "charges_of_unlike_sites_e": {"C1": -0.02, "C2": -0.3, "H1": 0.67, "H2": 0.52, "H3": 0.08, "H4": 0.03, "H5": 0.51, "H6": 0.05, "H7": 0.03, "H8": 0.51, "O1": -1.54, "O2": -1.55, "O3": -1.47}, "mean_basin_volumes_Å3": {"C": 9.4, "H": 4.4, "P": 3.5, "O": 17.7, "N": 13.2}}, "ground_state": {"method": "r²SCAN+rVV10", "program": "our DFT code", "energy_above_hull_meV_per_atom": 70, "magnetic_order": "none"}, "notes_on_the_results": {"notes": ["The basins leave out 2% of the cell, where the density is under 0.001 electrons per bohr³."]}, "run_times": {"this_property": ["Our DFT code, r²SCAN+rVV10 single point with Bader charges (60 atoms, 84 k-points): 36 s on 16 vCPUs (AMD EPYC)."]}}